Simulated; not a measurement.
{"formula": "K2TiSi3O9", "space_group": "R3", "property": "Raman spectrum", "method": {"name": "harmonic modes at Γ, from force constants, Born charges and Raman tensors by perturbation theory in r²SCAN, with Placzek's formula for a powder's areas at 532 nm and 300 K, off resonance", "program": "The DFT code, with our own scripts for the modes, their symmetries and their areas", "known_error": "In our tests on 40 insulators, half of 110 measured Raman lines were met within 1.4%, and nine in ten within 7%; the line of largest area was the one that is measured strongest in 8 of 10 crystals (whose spectra we took from memory), and no efficiency was set against a measured one."}, "notes": ["Strongest means of largest area. Widths aren't calculated, and a narrow line may stand taller.", "Only a few kinds of bond are examined in naming a mode's motion, so it may also stretch others.", "Polar modes are given at their transverse frequencies, with only the Raman area that is scattered within about 15 cm⁻¹ of those. Their longitudinal and oblique waves scatter at other frequencies, and are left out of the lines, the total and the shares.", "Stability away from Γ wasn't calculated.", "The remaining notes are on the crystal's structure and ground state.", "In a wide-gap oxide of Ti, V, Nb, Ta, Mo or W, the gap in r²SCAN is typically 0 to 15% below the measured edge of absorption, by our tests."], "structure": {"cell": {"a": 10.049, "c": 14.774}, "sites": [["K", "3a", 0, 0, 0], ["K", "9b", 0.0054, 0.7733, 0.5002], ["Ti", "3a", 0, 0, 0.2759], ["Ti", "3a", 0, 0, 0.758], ["Si", "9b", 0.0696, 0.3445, 0.3305], ["Si", "9b", 0.1189, 0.35, 0.8298], ["O", "9b", 0.0325, 0.3564, 0.2235], ["O", "9b", 0.045, 0.1763, 0.3516], ["O", "9b", 0.0783, 0.8943, 0.8352], ["O", "9b", 0.0885, 0.3867, 0.7255], ["O", "9b", 0.179, 0.1272, 0.1967], ["O", "9b", 0.1848, 0.092, 0.6827]], "relaxed_in": "r²SCAN", "starting_structure": "a measured one from the Crystallography Open Database"}, "values": {"lines_allowed_by_symmetry": 58, "strongest_line_cm-1": 909, "strongest_line_percent_of_area": 11, "strongest_line_efficiency_1e-9_per_cm_per_sr": 24, "total_efficiency_1e-9_per_cm_per_sr": 220, "lines": [{"frequency_cm-1": 53, "symmetry": "A", "area_percent_of_strongest": 36, "kinetic_energy_and_motion": "O 44%, K 36%, Si 18%"}, {"frequency_cm-1": 64, "symmetry": "E", "area_percent_of_strongest": 6, "kinetic_energy_and_motion": "K 80%"}, {"frequency_cm-1": 68, "symmetry": "A", "area_percent_of_strongest": 2, "kinetic_energy_and_motion": "K 83%"}, {"frequency_cm-1": 92, "symmetry": "E", "area_percent_of_strongest": 6, "kinetic_energy_and_motion": "K 50%, O 39%"}, {"frequency_cm-1": 98, "symmetry": "A", "area_percent_of_strongest": 5, "kinetic_energy_and_motion": "K 84%"}, {"frequency_cm-1": 110, "symmetry": "E", "area_percent_of_strongest": 5, "kinetic_energy_and_motion": "K 86%"}, {"frequency_cm-1": 117, "symmetry": "E", "area_percent_of_strongest": 6, "kinetic_energy_and_motion": "K 51%, O 35%"}, {"frequency_cm-1": 122, "symmetry": "A", "area_percent_of_strongest": 19, "kinetic_energy_and_motion": "K 63%, O 28%"}, {"frequency_cm-1": 141, "symmetry": "A", "area_percent_of_strongest": 24, "kinetic_energy_and_motion": "K 62%, O 27%"}, {"frequency_cm-1": 142, "symmetry": "E", "area_percent_of_strongest": 7, "kinetic_energy_and_motion": "K 60%, O 29%"}, {"frequency_cm-1": 154, "symmetry": "E", "area_percent_of_strongest": 8, "kinetic_energy_and_motion": "O 45%, K 42%"}, {"frequency_cm-1": 163, "symmetry": "A", "area_percent_of_strongest": 30, "kinetic_energy_and_motion": "O 53%, K 28%"}, {"frequency_cm-1": 187, "symmetry": "E", "area_percent_of_strongest": 4, "kinetic_energy_and_motion": "O 69%, Si 22%"}, {"frequency_cm-1": 188, "symmetry": "A", "area_percent_of_strongest": 11, "kinetic_energy_and_motion": "O 73%, Si 22%"}, {"frequency_cm-1": 199, "symmetry": "A", "area_percent_of_strongest": "<1", "kinetic_energy_and_motion": "O 53%, Ti 29%"}, {"frequency_cm-1": 219, "symmetry": "A", "area_percent_of_strongest": "<1", "kinetic_energy_and_motion": "O 59%, Ti 21%, Si 17%"}, {"frequency_cm-1": 232, "symmetry": "A", "area_percent_of_strongest": 9, "kinetic_energy_and_motion": "O 68%, Si 25%"}, {"frequency_cm-1": 243, "symmetry": "E", "area_percent_of_strongest": 17, "kinetic_energy_and_motion": "O 79%"}, {"frequency_cm-1": 255, "symmetry": "E", "area_percent_of_strongest": 22, "kinetic_energy_and_motion": "O 76%, Si 17%"}, {"frequency_cm-1": 268, "symmetry": "E", "area_percent_of_strongest": 24, "kinetic_energy_and_motion": "O 56%, Ti 31%"}, {"frequency_cm-1": 280, "symmetry": "E", "area_percent_of_strongest": 9, "kinetic_energy_and_motion": "O 59%, Ti 31%"}, {"frequency_cm-1": 289, "symmetry": "A", "area_percent_of_strongest": 8, "kinetic_energy_and_motion": "O 72%, Ti 19%"}, {"frequency_cm-1": 302, "symmetry": "E", "area_percent_of_strongest": 14, "kinetic_energy_and_motion": "O 73%"}, {"frequency_cm-1": 313, "symmetry": "A", "area_percent_of_strongest": 5, "kinetic_energy_and_motion": "O 87%"}, {"frequency_cm-1": 321, "symmetry": "E", "area_percent_of_strongest": 21, "kinetic_energy_and_motion": "O 77%"}, {"frequency_cm-1": 340, "symmetry": "A", "area_percent_of_strongest": 6, "kinetic_energy_and_motion": "O 74%, Si 21%"}, {"frequency_cm-1": 347, "symmetry": "E", "area_percent_of_strongest": 6, "kinetic_energy_and_motion": "O 79%"}, {"frequency_cm-1": 362, "symmetry": "A", "area_percent_of_strongest": "<1", "kinetic_energy_and_motion": "O 58%, Ti 30%"}, {"frequency_cm-1": 368, "symmetry": "E", "area_percent_of_strongest": 19, "kinetic_energy_and_motion": "O 88%"}, {"frequency_cm-1": 380, "symmetry": "A", "area_percent_of_strongest": 3, "kinetic_energy_and_motion": "O 69%, Si 16%, Ti 15%"}, {"frequency_cm-1": 384, "symmetry": "A", "area_percent_of_strongest": 4, "kinetic_energy_and_motion": "O 89%"}, {"frequency_cm-1": 431, "symmetry": "E", "area_percent_of_strongest": 4, "kinetic_energy_and_motion": "O 51%, Si 33%, Ti 16%"}, {"frequency_cm-1": 453, "symmetry": "E", "area_percent_of_strongest": 18, "kinetic_energy_and_motion": "O 78%, Si 16%"}, {"frequency_cm-1": 481, "symmetry": "E", "area_percent_of_strongest": 17, "kinetic_energy_and_motion": "O 80%, Si 19%"}, {"frequency_cm-1": 488, "symmetry": "A", "area_percent_of_strongest": 33, "kinetic_energy_and_motion": "O 74%, Si 20%"}, {"frequency_cm-1": 504, "symmetry": "E", "area_percent_of_strongest": 17, "kinetic_energy_and_motion": "O 69%, Si 27%"}, {"frequency_cm-1": 521, "symmetry": "A", "area_percent_of_strongest": 57, "kinetic_energy_and_motion": "O 79%, Si 17%"}, {"frequency_cm-1": 523, "symmetry": "E", "area_percent_of_strongest": 35, "kinetic_energy_and_motion": "O 71%, Si 19%"}, {"frequency_cm-1": 525, "symmetry": "A", "area_percent_of_strongest": 60, "kinetic_energy_and_motion": "O 73%, Si 23%"}, {"frequency_cm-1": 542, "symmetry": "E", "area_percent_of_strongest": 20, "kinetic_energy_and_motion": "O 64%, Si 25%"}, {"frequency_cm-1": 542, "symmetry": "A", "area_percent_of_strongest": 48, "kinetic_energy_and_motion": "O 69%, Si 27%"}, {"frequency_cm-1": 583, "symmetry": "A", "area_percent_of_strongest": 2, "kinetic_energy_and_motion": "O 66%, Si 24%"}, {"frequency_cm-1": 691, "symmetry": "A", "area_percent_of_strongest": 7, "kinetic_energy_and_motion": "O 62%, Si 38%"}, {"frequency_cm-1": 734, "symmetry": "E", "area_percent_of_strongest": "<1", "kinetic_energy_and_motion": "O 62%, Si 34%"}, {"frequency_cm-1": 764, "symmetry": "E", "area_percent_of_strongest": 8, "kinetic_energy_and_motion": "O 51%, Si 49%; stretches Si–O"}, {"frequency_cm-1": 797, "symmetry": "A", "area_percent_of_strongest": "<1", "kinetic_energy_and_motion": "Si 69%, O 31%; stretches Si–O"}, {"frequency_cm-1": 898, "symmetry": "A", "area_percent_of_strongest": "<1", "kinetic_energy_and_motion": "O 83%, Si 17%; stretches Si–O"}, {"frequency_cm-1": 909, "symmetry": "E", "area_percent_of_strongest": 100, "kinetic_energy_and_motion": "O 66%, Si 34%; stretches Si–O"}, {"frequency_cm-1": 921, "symmetry": "E", "area_percent_of_strongest": 19, "kinetic_energy_and_motion": "O 65%, Si 35%; stretches Si–O"}, {"frequency_cm-1": 936, "symmetry": "A", "area_percent_of_strongest": 10, "kinetic_energy_and_motion": "O 74%, Si 26%; stretches Si–O"}, {"frequency_cm-1": 957, "symmetry": "E", "area_percent_of_strongest": 27, "kinetic_energy_and_motion": "O 59%, Si 41%; stretches Si–O"}, {"frequency_cm-1": 965, "symmetry": "E", "area_percent_of_strongest": 13, "kinetic_energy_and_motion": "O 58%, Si 42%; stretches Si–O"}, {"frequency_cm-1": 967, "symmetry": "A", "area_percent_of_strongest": 2, "kinetic_energy_and_motion": "O 57%, Si 42%; stretches Si–O"}, {"frequency_cm-1": 999, "symmetry": "E", "area_percent_of_strongest": 26, "kinetic_energy_and_motion": "O 81%, Si 19%; stretches Si–O"}, {"frequency_cm-1": 1001, "symmetry": "A", "area_percent_of_strongest": "<1", "kinetic_energy_and_motion": "O 83%, Si 16%; stretches Si–O"}, {"frequency_cm-1": 1014, "symmetry": "E", "area_percent_of_strongest": 7, "kinetic_energy_and_motion": "O 75%, Si 24%; stretches Si–O"}, {"frequency_cm-1": 1034, "symmetry": "A", "area_percent_of_strongest": 7, "kinetic_energy_and_motion": "O 74%, Si 26%; stretches Si–O"}, {"frequency_cm-1": 1119, "symmetry": "A", "area_percent_of_strongest": "<1", "kinetic_energy_and_motion": "O 61%, Si 39%; stretches Si–O"}], "optical_modes_by_where_symmetry_allows_them": {"Raman and infrared": "29A + 29E"}, "mean_electronic_permittivity": 2.81}, "ground_state": {"method": "r²SCAN", "program": "dft", "energy_above_hull_meV_per_atom": 5, "magnetic_order": "none"}, "notes_on_the_results": {"notes": ["For the three strongest lines, the sites with at least 15% of the kinetic energy are: O2 (34%), Si1 (23%) and O3 (16%) in the E line at 909 cm⁻¹; O4 (23%), O6 (17%) and O1 (16%) in the A line at 525 cm⁻¹; O2 (34%) and O5 (22%) in the A line at 521 cm⁻¹. An element's sites are numbered in the structure's order.", "The remaining notes are on the crystal's structure and ground state.", "The crystal lies 5 meV per atom above another structure of this formula, a measured one (COD 9007381) in space group P6_3/m."]}, "run_times": {"this_property": ["r²SCAN DFPT Γ-point phonons, permittivity and Born charges with their ground state (30 atoms, 3×3×3 k-mesh, further k-points of its own for the field's response): 70 s on 16 vCPUs (Intel Xeon).", "r²SCAN DFPT Raman tensors and χ⁽²⁾ with their ground state (30 atoms, 2×2×2 k-mesh, 3×3×3 k-mesh for the density and further k-points of its own for the field's response): 95 s on 16 vCPUs (AMD EPYC).", "Together these used 44 vCPU-minutes."]}}